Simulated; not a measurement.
{"formula": "Mg2PdO4", "space_group": "Cmmm", "property": "surface energy and band edges", "of": {"face": "(2 0 1)", "termination": "O, with Mg2PdO2 at 0.12 Å beneath it as cut"}, "method": {"name": "r²SCAN on a slab, with HSE06 for the band edges that are marked so", "program": "dft", "known_error": "In our tests on ten faces, ionisation energies were on average 0.4 eV off in HSE06 and 0.8 in r²SCAN, and up to 1.1 and 1.7 too low (MgO), and seven faces' affinities 0.3 and 0.4 eV off on average, and up to 0.9 and 1.2; the surface energy is untested."}, "notes": ["The band edges are the crystal's own, and leave out the face's states in the gap.", "The cut breaks 11.2 Mg–O (2.12 Å) and 5.6 Pd–O (2.00 Å) bonds per nm², for the two new faces together.", "The slab is bare and stoichiometric. A learned potential (PET-OMat) chose its cut and starting positions, from which r²SCAN relaxed it, with its middle held. A reconstruction may have been missed.", "The remaining notes are on the crystal's structure and ground state.", "In our tests on compounds of Rh, Ir, Pd, Pt or Au with oxygen or a halogen, the gap in r²SCAN was typically 30 to 50% narrower than HSE06's, which may itself be too wide."], "values": {"surface_energy_J_per_m2": 1.29, "ionisation_energy_eV": 6.04, "electron_affinity_eV": 4.05, "ionisation_energy_hse06_eV": 7.08, "electron_affinity_hse06_eV": 3.67, "gap_at_face_eV": 1.09, "filled_surface_states_above_valence_top_eV": 0.25, "empty_surface_states_below_conduction_bottom_eV": 0.65, "tensile_surface_stress_averaged_over_directions_N_per_m": 1.5, "outer_atoms_move_out_from_slab_middle_A": {"O": 0.18}}, "structure": {"cell": {"a": 5.951, "b": 8.487, "c": 3.001}, "sites": [["Mg", "4e", 0.25, 0.25, 0], ["Pd", "2c", 0.5, 0, 0.5], ["O", "4g", 0.2777, 0, 0], ["O", "4j", 0, 0.2635, 0.5]], "relaxed_in": "r²SCAN", "starting_structure": "a guess, made by putting other elements into another crystal's structure, and relaxing or resizing it with learned potentials", "slab": {"atoms": 56, "thickness_A": 16.9, "surface_cell": {"a": 5.99, "b": 5.99, "gamma": 90.2}}}, "ground_state": {"method": "r²SCAN", "program": "dft", "energy_above_hull_meV_per_atom": 0, "magnetic_order": "none"}, "run_times": {"this_property": ["The learned potential PET-OMat, first guess at the structure, which DFT may not use (7 atoms): 9 s on 4 vCPUs (AMD EPYC).", "The learned potential PET-OMat, screening and relaxations of candidate slabs, 3 runs (at most 128 atoms): from 66 s (1 face) to 5.3 min (13 faces) on 16 vCPUs, summing to 7.5 min.", "r²SCAN relaxation in a fixed cell, 8 runs (cell with vacuum): from 12 s (35 atoms, 9 k-points, 5 steps) to 32 s (84 atoms, 12 k-points, 5 steps) on 16 vCPUs (AMD EPYC), summing to 2.6 min.", "r²SCAN single point, 11 runs: from 7 s (7 atoms, 168 k-points) to 44 s (28 atoms, 50 k-points, cell with vacuum) on 4 vCPUs (AMD EPYC), summing to 4.1 min.", "r²SCAN single point, 7 runs (cell with vacuum): from 12 s (42 atoms, 16 k-points) to 26 s (84 atoms, 14 k-points) on 16 vCPUs (AMD EPYC), summing to 2.4 min.", "r²SCAN single point with band energies, 4 runs (cell with vacuum): from 31 s (56 atoms, 16 k-points, bands at 24 k-points) to 57 s (84 atoms, 14 k-points, bands at 23 k-points) on 16 vCPUs (AMD EPYC), summing to 2.9 min.", "r²SCAN single point with band energies, 2 runs (7 atoms, bands at 1 k-point): 6 s (128 k-points) and 6 s (96 k-points) on 4 vCPUs (AMD EPYC).", "HSE06 single point with band energies (7 atoms, 128 k-points, bands at 2 k-points): 14 s on 16 vCPUs (AMD EPYC).", "HSE06 single point, 4 runs (cell with vacuum): from 31 s (28 atoms, 18 k-points) to 96 s (56 atoms, 8 k-points) on 16 vCPUs (AMD EPYC), summing to 3.6 min.", "Together these used 5.4 vCPU-hours.", "These runs were for 4 cuts of its faces together."]}}